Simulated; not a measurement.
{"formula": "MgGaAl", "space_group": "F-43m", "property": "orbital make-up of the electronic states", "method": {"name": "r²SCAN, with Löwdin's projections of the states", "program": "our DFT code", "known_error": "In our tests on 61 crystals, our DFT code and VASP agreed within 0.05 eV on a centre and 1 point on a share nine times in ten, but another choice of orbitals often changes a share by 10 to 60% of itself, and typically moves a centre by 0.1 eV, or by 0.3 for an early metal's d and 0.7 for a metal's p."}, "notes": ["Our DFT code projects the states on free atoms' orbitals, made orthogonal by Löwdin's method, and our own script averages over energy, so counts and shares are approximate.", "A shell's centre is the mean energy of the middle 80% of its filled states, over all its element's atoms, and its marks are the means around their 10% and 90% points. Its count includes its share of the bonds, so a formally empty shell has one too.", "Energies are from the Fermi level, and states are counted down to −17 eV. A shell may have gaps between its marks, so its centre is a mean and needn't be a level. Weight in a distant band can pull a mark far out, and the centre too.", "Densities of states are of both spins, and are converged to about 5%, except beside narrow peaks and in dips. Those at the Fermi level are averaged over about 0.1 eV, so beside a steep edge they take in its tail.", "The rest of the states lies in shells that aren't named, such as most elements' outer s, or in no orbital, as between the atoms. Most metals' empty p shells aren't projected on, so their neighbours' counts and shares take in part of that weight."], "caution": "The crystal's structure or ground state is in some doubt; see the notes after the results.", "values": {"filled_shells": {"Ga 4s": {"electrons_per_atom": 1.2, "centre_eV": -7.38, "lower_mark_eV": -9.4, "upper_mark_eV": -3.2}, "Ga 4p": {"electrons_per_atom": 3.1, "centre_eV": -3.16, "lower_mark_eV": -6.3, "upper_mark_eV": -0.9}, "Al 3p": {"electrons_per_atom": 2.2, "centre_eV": -3.69, "lower_mark_eV": -8.3, "upper_mark_eV": -1.1}}, "states_at_the_fermi_level_per_eV_per_atom": 0.18, "mean_states_per_eV_per_atom_in_ranges_from_the_fermi_level": {"−1.5 to 0 eV": 0.25, "−0.3 to 0 eV": 0.16, "0 to 0.3 eV": 0.19, "0 to 1.5 eV": 0.3}, "shares_at_the_fermi_level_percent": {"Ga 4p": 35, "Al 3p": 22, "Ga 4s": 5, "the rest": 37}, "states_at_the_fermi_level_per_eV_per_atom_of_its_element": {"Ga 4s": 0.03, "Ga 4p": 0.19, "Al 3p": 0.12}}, "structure": {"cell": {"a": 6.192}, "sites": [["Mg", "4a", 0, 0, 0], ["Ga", "4c", 0.25, 0.25, 0.25], ["Al", "4b", 0.5, 0.5, 0.5]], "relaxed_in": "r²SCAN", "starting_structure": "a calculated one from the Alexandria database"}, "ground_state": {"method": "r²SCAN", "program": "our DFT code", "energy_above_hull_meV_per_atom": 15, "magnetic_order": "none"}, "notes_on_the_results": {"notes": ["Within 1.5 eV of the Fermi level the density of states, per eV and atom and averaged over about 0.1 eV, is highest (0.57) at the upper end of that range. Within 1.5 eV of the Fermi level it is lowest (0.15) at −0.35 eV.", "The remaining notes are on the crystal's structure and ground state.", "The crystal lies 15 meV per atom above another structure of this formula, one from Alexandria in space group Pnma."]}, "run_times": {"this_property": ["Our DFT code, r²SCAN single point with density of states (3 atoms, 10×10×10 k-mesh, 18×18×18 k-mesh for the density of states): 13 s on 4 vCPUs (Intel Xeon)."]}}